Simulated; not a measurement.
{"formula": "NaFeO2", "space_group": "R-3m", "property": "magnetic ordering temperature, exchange couplings and magnons", "method": {"name": "r²SCAN+U (U = 2.5 eV on Fe) fit to collinear orders' energies, with a classical Monte Carlo", "program": "The DFT code and UppASD 6.0.2", "known_error": "On oxides and fluorides with a U it was mostly too low, and came within a quarter of the measured ordering temperature for 7 of 9 in our first test but only 1 of 11 in a second, where it gave 0.1 to 2 times the measured one, and it was far too high for a ferromagnetic iodide."}, "notes": ["These values belong to the calculated collinear order, which may well not be the real one, and another order would have others.", "The couplings are from the energies of collinear orders, with the relaxed crystal held. 18 runs were made, in cells of up to 16 atoms. The k-meshes have 60 to 121 points.", "The model leaves out anisotropy, which can hold a collinear order against a small gain.", "The Curie–Weiss temperature is much rougher than an ordering temperature, and can have the wrong sign where couplings compete.", "A coupling's neighbours are the number of such pairs that an atom of its first site has, on average.", "With the same couplings, quantum spins S would have mean-field and Curie–Weiss temperatures (S + 1)/S times as large as these classical ones.", "With a U the couplings and magnons may still be too strong. Classical spins order too low, which can hide that in the temperature.", "The remaining notes are on the crystal's structure and ground state.", "In our tests on oxides, the gap in r²SCAN with a U missed measured ones by 0.5 eV on average, and was about as often too wide as too narrow.", "r²SCAN+U can choose the wrong magnetic order, or give one to a crystal that really has none."], "caution": "Some of these results are doubtful; see the notes after them.", "structure": {"cell": {"a": 3.029, "c": 16.04}, "sites": [["Na", "3a", 0, 0, 0], ["Fe", "3b", 0, 0, 0.5], ["O", "6c", 0, 0, 0.2344]], "relaxed_in": "r²SCAN+U (U = 2.5 eV on Fe)", "starting_structure": "a calculated one from the Materials Project"}, "values": {"neel_temperature_K": null, "mean_field_temperature_K": null, "curie_weiss_temperature_K": 68, "model_keeps_the_order": false, "magnon_bandwidth_meV": null, "mean_spins_with_what_they_induce_μB": {"Fe": 5.0}, "chief_couplings": [{"pair": "Fe–Fe", "distance_Å": 3.03, "neighbours": 6, "spins": "parallel", "J_meV": 4.65}, {"pair": "Fe–Fe", "distance_Å": 5.25, "neighbours": 6, "spins": "parallel", "J_meV": -0.1}, {"pair": "Fe–Fe", "distance_Å": 5.63, "neighbours": 6, "spins": "opposed", "J_meV": 0.02}, {"pair": "Fe–Fe", "distance_Å": 6.06, "neighbours": 6, "spins": "parallel", "J_meV": -1.4}, {"pair": "Fe–Fe", "distance_Å": 6.39, "neighbours": 6, "spins": "opposed", "J_meV": -0.13}, {"pair": "Fe–Fe", "distance_Å": 7.07, "neighbours": 12, "spins": "opposed", "J_meV": -0.04}]}, "measured": ["The measured magnetic order is antiferromagnetic, in two-up, two-down stripes within the iron layers, at 3.5 K, by neutron diffraction, on a powder (McQueen et al., arXiv:cond-mat/0703195, 2007).", "A real order can be non-collinear, or repeat over a longer distance than any of the few arrangements that are calculated."], "ground_state": {"method": "r²SCAN+U", "program": "dft", "energy_above_hull_meV_per_atom": 0, "magnetic_order": "antiferromagnetic"}, "notes_on_the_results": {"notes": ["They are fitted to E = −Σ J e·e over pairs of unit vectors, so a positive J favours parallel spins. There are 6 couplings, out to 7.1 Å, which take in those of longer bonds. The fit misses the energies by 0.02 meV per spin, where those energies span 19 meV per spin.", "All of one atom's couplings add up to: Fe +20.0 meV. In such a sum each counts as positive where it favours this order. In the model, parallel spins lie 1.2 meV per spin above this order, with the structure held.", "Cooled in UppASD, the model ends in a spiral or canted state, 0.14 meV per spin below this order. That gain is 1.4% of the cooled state's energy. In that state the Fe–Fe pairs at 3.03 Å that are parallel in this order have a mean cosine of +0.89, and the Fe–Fe pairs at 6.06 Å that are parallel in this order have a mean cosine of +0.59.", "In a classical Monte Carlo (UppASD) the cooled state orders at 20 K, against 78 K in mean field. Since that state isn't the collinear order that was calculated, neither of its temperatures is given as a value."]}, "run_times": {"this_property": ["r²SCAN+U single point, 18 runs (spin-polarised): from 5 s (8 atoms, 121 k-points) to 16 s (16 atoms, 60 k-points) on 4 vCPUs (AMD EPYC), summing to 3.1 min.", "UppASD, classical Heisenberg Monte Carlo temperature scan with the model's ground state (2 spins and 42 couplings per cell, supercells of some thousands of spins): 4.4 min on 16 vCPUs (AMD EPYC).", "Together these used 83 vCPU-minutes."]}}